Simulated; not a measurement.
{"formula": "AgIn2PSe2", "space_group": "I-4m2", "property": "point defect", "of": {"defect": "In vacancy"}, "method": {"name": "HSE06 supercell at one k-point, with the atoms held where r²SCAN+rVV10 left them after a search in PBEsol, and corrected for its size", "program": "VASP 6.6.1, with our DFT code for the band gap and the permittivities, and pydefect 0.10.1 for the correction", "known_error": "This sort of defect wasn't checked systematically, but donors' levels deeper than 0.1 eV were 0.3 eV from measured ones on average, and anion vacancies' 0.5 eV; it binds localised holes less deeply than our study in r²SCAN, by up to 2 eV in the widest gaps."}, "notes": ["VASP then ran HSE06 on six of the defect's structures and on the perfect cell, with the atoms held. Those are the states that were stable in r²SCAN or might become so, and the hybrid hasn't tested any other charge. The valence-band top is the perfect cell's highest level, moved by r²SCAN's step from its k-point to the true top, and the gap of 0.9 eV is HSE06's by our DFT code.", "The remaining notes are on the crystal's structure and ground state.", "r²SCAN+rVV10 puts Cu's and Ag's filled d levels too high, so such a compound's gap is typically 0.6 to 1.1 eV too narrow, and can close."], "caution": "Some of these results are doubtful; see the notes after them.", "values": {"host_band_gap_eV": 0.86, "stable_charges": [1, -1, -2], "further_charges_may_be_stable": true, "transition_levels": [{"charges": "+1/-1", "above_valence_band_eV": null, "below_conduction_band_eV": null}, {"charges": "-1/-2", "above_valence_band_eV": null, "below_conduction_band_eV": null}]}, "structure": {"cell": {"a": 4.18, "c": 18.456}, "sites": [["Ag", "2a", 0, 0, 0], ["In", "4e", 0, 0, 0.3289], ["P", "2c", 0, 0.5, 0.25], ["Se", "4f", 0, 0.5, 0.5865]], "relaxed_in": "r²SCAN+rVV10", "starting_structure": "a calculated one, made by putting other elements into a structure from the Materials Project or the Crystallography Open Database and relaxing it with the learned potential PET-OMat"}, "ground_state": {"method": "r²SCAN+rVV10", "program": "our DFT code", "energy_above_hull_meV_per_atom": 16, "magnetic_order": "none"}, "notes_on_the_results": {"notes": ["Charges from +1 to −3 were calculated, in a supercell of 54 atoms whose images lie 12.5 Å apart. There, at one mean-value k-point, away from Γ, VASP relaxed 27 defect structures with PBEsol, and then, with r²SCAN+rVV10, the best at each charge that the defect held. A relaxation stops, often at its first step in the second functional, once it is predicted to gain under 4 meV more in the first or 8 meV in the second, and that gain is counted. One that runs out of steps may have up to 50 meV left. The size correction (after Kumagai and Oba) uses a static permittivity of 10.1 to 11.3 by axis, from our DFT code's perturbation theory with r²SCAN. That functional gives this crystal a direct gap of only 0.37 eV, so the permittivity is a rough one, from a coarse k-mesh that avoids the points of high symmetry.", "A hybrid can put a charge's structures and spins in another order than r²SCAN+rVV10 does, and tends to favour bonds between anions. So any other one that r²SCAN+rVV10 had relaxed was to be repeated too, if by r²SCAN+rVV10's differences of energy it would come within 0.2 eV of being stable in HSE06, or within 0.8 eV where it has more such bonds than r²SCAN+rVV10's choice. None came so near.", "As the Fermi level rises through the gap, the defect's charge goes from +1 to −1, then −2.", "At a charge of −2, with one unpaired electron and 37% of the atoms' spin on one Se and one P, its 2 nearest P (at first 2.55 Å away) move about 0.3 Å inwards, and its 2 nearest Se (at first 2.61 Å away) move by 0.2 to 0.5 Å inwards. At a charge of −1, one Se atom nearby moves 3.2 Å, into the empty site, and then has 2 P at 2.34 to 2.49 Å and 1 Se at 2.83 Å. At a charge of +1, one Se atom nearby moves 3.1 Å, into the empty site, and then has 2 P at 2.33 to 2.47 Å and 1 Se at 2.83 Å.", "At a charge of −1 at least one starting structure didn't settle, or rearranged the whole cell, and is left out. At a charge of −1 or above, the vacancy's holes can bond the anions around it in many ways. So further starting structures brought those anions together, or moved one towards the empty site. The most promising new structures, if any, were also relaxed in r²SCAN+rVV10, and count where it finds them clearly lower. A still lower one isn't ruled out. That near the conduction-band bottom, and at so high a charge, (−1/−2) may not lie in the gap at all, given the error of the correction for the cell's size.", "At a charge of −1 and +1 it has in effect become Se on In's site beside a vacancy of Se. No barrier to that change was calculated, so a plain vacancy may persist, with other levels. Only the nearest neighbours are listed, so longer bonds may be left out.", "The study in r²SCAN has these doubts, which the hybrid hasn't tested. With the Fermi level at the conduction-band bottom, Ag on In's site and a distant vacancy of Ag together cost 1.1 eV less, so there this vacancy may turn into such a pair.", "Separate calculations, on this crystal or similar ones, suggest that, at a charge of −1, −2 or −3, the vacancy may have a lower structure than this search found. So the values that this is estimated to change most aren't given, and others may be off by some tenths of an eV. The other values and notes are for the structures that were found, which may persist behind a barrier that wasn't calculated."]}, "run_times": {"this_property": ["Our DFT code, r²SCAN single point, 2 runs (6 atoms): 8 s (64 k-points) and 12 s (243 k-points) on 4 vCPUs (AMD EPYC).", "Our DFT code, r²SCAN single point with band energies, 4 runs (6 atoms): from 8 s (147 k-points, bands at 4 k-points) to 20 s (144 k-points, bands at 92 k-points) on 4 vCPUs (AMD EPYC), summing to 49 s.", "Our DFT code, HSE06 single point, 2 runs (6 atoms, 147 k-points): 35 to 42 s each on 16 vCPUs (AMD EPYC).", "Our DFT code, r²SCAN DFPT permittivity and Born charges with their ground state (6 atoms, 64 k-points): 3.1 min on 4 vCPUs (AMD EPYC).", "Our DFT code, r²SCAN DFPT Γ-point phonons with their ground state (6 atoms, 64 k-points): 12 min on 4 vCPUs (AMD EPYC).", "pydefect, finite-size charge corrections, 42 runs: 2 to 6 s each on 4 vCPUs (AMD EPYC), summing to 1.7 min.", "Its runs, timed or not, include those on the perfect crystal, and the semilocal search for the defect's structures."]}}